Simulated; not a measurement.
{"formula": "LaIn", "space_group": "Pm-3m", "property": "surface energy and work function", "of": {"face": "(1 0 0)", "terminations": ["La, with In at 1.98 Å beneath it as cut", "In, with La at 1.98 Å beneath it as cut"]}, "method": {"name": "r²SCAN on a slab", "program": "dft", "known_error": "In our r²SCAN tests, work functions were 0.2 eV too low on average and up to 0.7 (37 faces of 16 crystals), and five elements' mean surface energies within 21% of measurement; compounds' are untested."}, "notes": ["The surface stress is rough: in our test on one face of a metal, it went from 0.8 to 1.9 N/m with the mesh and the thickness.", "The cut breaks 25.6 La–In (3.43 Å) and 6.4 La–La (3.96 Å) bonds per nm², for the two new faces together.", "The slab's two sides differ, so its energy and stress are their means, and any pair of numbers is in the order of the terminations.", "The slab is bare and stoichiometric. A learned potential (PET-OMat) chose its cut and starting positions, from which r²SCAN relaxed it, with its middle held. A reconstruction may have been missed, and no other thickness was tried.", "The remaining notes are on the crystal's structure and ground state.", "A real form can lie above another if it is made at high pressure or temperature. DFT can also misrank two forms, as r²SCAN puts rutile above anatase, and hcp Co above bcc."], "caution": "The crystal's structure or ground state is in some doubt; see the notes after the results.", "structure": {"cell": {"a": 3.956}, "sites": [["La", "1a", 0, 0, 0], ["In", "1b", 0.5, 0.5, 0.5]], "relaxed_in": "r²SCAN", "starting_structure": "a calculated one from the Materials Project", "slab": {"atoms": 8, "thickness_A": 15.8, "surface_cell": {"a": 3.96, "b": 3.96, "gamma": 90.0}}}, "values": {"mean_surface_energy_J_per_m2": 1.11, "work_function_eV": [3.05, 4.1], "mean_tensile_surface_stress_averaged_over_directions_N_per_m": 0.8, "outer_atoms_move_out_from_slab_middle_A": [{"La": -0.1}, {"In": -0.13}]}, "ground_state": {"method": "r²SCAN", "program": "dft", "energy_above_hull_meV_per_atom": 19, "magnetic_order": "none"}, "notes_on_the_results": {"notes": ["The remaining notes are on the crystal's structure and ground state.", "The crystal lies 19 meV per atom above another structure of this formula, one from our own calculations in space group I4/mmm."]}, "run_times": {"this_property": ["The learned potential PET-OMat, first guess at the structure, which DFT may not use (2 atoms): 8 s on 4 vCPUs (AMD EPYC).", "The learned potential PET-OMat, screening and relaxations of candidate slabs, 3 runs (at most 112 atoms): from 22 s (1 face) to 1.8 min (8 faces) on 16 vCPUs (AMD EPYC), summing to 2.6 min.", "r²SCAN relaxation in a fixed cell, 5 runs (cell with vacuum): from 13 s (12 atoms, 70 k-points, 3 steps) to 41 s (28 atoms, 28 k-points, 4 steps) on 16 vCPUs (AMD EPYC), summing to 2.0 min.", "r²SCAN single point, 3 runs (cell with vacuum): from 19 s (12 atoms, 140 k-points) to 49 s (28 atoms, 60 k-points) on 16 vCPUs (AMD EPYC), summing to 93 s.", "r²SCAN single point, 7 runs: from 12 s (2 atoms, 3,332 k-points) to 81 s (4 atoms, 1,740 k-points) on 4 vCPUs (AMD EPYC), summing to 4.0 min.", "Together these used 1.9 vCPU-hours.", "These runs were for 5 cuts of its faces together."]}}